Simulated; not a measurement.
{"material": "amorphous Si₂Tb₂O₇ on monolayer WSe₂", "family": "amorphous insulators on monolayer channels", "design": {"channel": "WSe2", "host": "Si", "guest": "Tb", "share": 0.5, "nitrogen": 0}, "what": "one periodic stack of amorphous Si₂Tb₂O₇ and monolayer WSe₂, with two interfaces", "formula": "Tb22W12H8O81Se24Si22", "method": "A stack is periodic, with one perfect trigonal prismatic sheet of 12 formula units between the two faces of a film of the insulator. The film was melted and quenched alone by the learned potential PET-MAD, with every mass set to 25 u, and four hydrogens on each face, which extra anions balance (two H₂O in an oxide). Restraints kept it within 21 Å, the anions apart, and each hydrogen on an anion near its face. That potential, with D3's dispersion, laid the sheet on the film and set the stack's height. Then r²SCAN+rVV10 relaxed its atoms for up to about eight steps at Γ, and r²SCAN at one other k-point lined up the sheet and the film's middle by the potentials at their atoms. The insulator's edges are medians over 6 cells of the glass alone, which PET-MAD quenched and r²SCAN relaxed. They are from PBE0 with 1/ε∞ of exact exchange, in one snapshot of PET-MAD's zero-point and 300 K vibrations. The sheet is cut from the 2H crystal, as r²SCAN+rVV10 relaxes that. Its edges are the free sheet's in HSE06, each moved as spin–orbit coupling moves r²SCAN's. The code is our DFT code, but for the crystal, the spin–orbit shifts and the glass's ε∞, which are VASP's.", "check_against_measurements": {"summary": "This method failed its check, against 20 barriers for holes by photoemission on MoS₂ and WS₂ of one or more layers. A change of insulator was 1.31 eV off (root mean square), where 0.5 was allowed and predicting no change gives 1.28. The values were 1.0 eV off, and the worst, one each of TiO₂ and ZnO, 2.5 eV. Three changes of channel on silica were 0.95 eV off, against 0.57. Six conduction edges by internal photoemission were from 0.4 eV too low to 1.4 eV too high. These figures are from before hydrogen was tethered to the anions in the melt. The channel's gap, which the barrier for electrons subtracts, is unchecked, as are the density, the permittivity and the bonds.", "properties": {}}, "known_limit": "Where our DFT code holds a lanthanide's 4f shell in the core, it uses pslibrary's PAW files with an added f projector. That projector was set by agreement with VASP, so a repeat in VASP isn't wholly independent.", "caveats": ["The barriers rest on the dipoles of the film's faces, which the potential and the assumed amount of hydrogen set, and the standard errors leave that out. The potential feels no long-range field, and nothing keeps a film unpolarised. So a stack's barriers are for the film's middle, between faces whose own can differ by 2 eV. An insulator that is grown on a sheet may meet it quite differently, and its screening of the sheet's gap isn't included.", "A stack has a gap if r²SCAN gives it over 0.3 eV at its one k-point. The others are averaged in, and the mean is unsound if they are the majority.", "The learned potential treated Tb as Y. DFT has Tb with its 4f shell in the core, so the edges leave out any 4f levels.", "By our own rule, a cell is partly crystallised if its cations' strongest Bragg peak is over half a perfect crystal's. Glassy ones have 0.15 to 0.4 of it, and some lie between.", "The hybrid's gaps of these glasses can miss those of real films by about 2 eV either way. Silica's is 9.9 eV against a measured 8.9 (Afanas'ev and Stesmans, 2000).", "The quick quench leaves defects in some films, such as molecules of water, or silicon with under four anions."], "against_photoemission": "This very pair wasn't compared. In the check's SiO₂ on multilayer WSe₂, the insulator's conduction edge over the channel's valence edge is 0.41 eV below one group's measured value. This design may miss by another amount.", "this_stack": {"electron_barrier_ev": 1.31, "hole_barrier_ev": 4.166, "r2scan_gap_at_one_k_point_ev": 2.268}, "mean_of_all_stacks": {"electron_barrier_ev": 2.011, "hole_barrier_ev": 3.469, "percent_with_a_gap": 100.0}, "partly_crystallised": false, "strongest_bragg_peak_of_the_cations": 0.212, "closest_pair_across_without_hydrogen": {"atoms": "Se–O", "angstrom": 2.9}, "hydrogens_on_no_anion": 0, "quench_ps": 14.4, "structure_from_learned_potential": {"lattice_angstrom": [[11.424, 0.0, 0.0], [-5.712, 9.894, 0.0], [0.0, 0.0, 26.862]], "sites_fractional": [["W", 0.1622, 0.667, 0.0709], ["Se", 0.831, 0.3351, 0.0088], ["Se", 0.8287, 0.3342, 0.1325], ["W", 0.3296, 0.001, 0.0694], ["Se", 0.9972, 0.6675, 0.0086], ["Se", 0.9959, 0.6677, 0.1327], ["W", 0.1628, 0.1669, 0.0698], ["Se", 0.8301, 0.8341, 0.0083], ["Se", 0.8301, 0.8336, 0.1325], ["W", 0.3302, 0.5012, 0.0705], ["Se", 0.9963, 0.1679, 0.0085], ["Se", 0.9969, 0.1672, 0.1324], ["W", 0.4987, 0.8338, 0.0704], ["Se", 0.1629, 0.5014, 0.0095], ["Se", 0.1632, 0.5008, 0.1327], ["W", 0.4974, 0.3349, 0.0696], ["Se", 0.1629, 0.0003, 0.0077], ["Se", 0.1635, 0.0011, 0.1314], ["W", 0.6637, 0.6675, 0.0704], ["Se", 0.3299, 0.3346, 0.0083], ["Se", 0.3306, 0.3336, 0.1314], ["W", 0.83, 0.0003, 0.0704], ["Se", 0.4968, 0.6667, 0.0084], ["Se", 0.497, 0.6669, 0.1326], ["W", 0.6641, 0.1673, 0.07], ["Se", 0.3306, 0.8327, 0.0091], ["Se", 0.331, 0.8342, 0.1314], ["W", 0.8299, 0.5016, 0.0707], ["Se", 0.4973, 0.1675, 0.0078], ["Se", 0.4978, 0.1687, 0.1305], ["W", 0.9965, 0.8341, 0.0702], ["Se", 0.6644, 0.5016, 0.0082], ["Se", 0.6623, 0.4998, 0.1322], ["W", 0.9964, 0.3342, 0.0709], ["Se", 0.664, 0.0003, 0.0083], ["Se", 0.6638, 0.0015, 0.1323], ["O", 0.0748, 0.4179, 0.3], ["O", 0.059, 0.1494, 0.7506], ["O", 0.0151, 0.5327, 0.6752], ["O", 0.3466, 0.0446, 0.4201], ["Tb", 0.8547, 0.9495, 0.352], ["Si", 0.2936, 0.9021, 0.2718], ["O", 0.7791, 0.1375, 0.646], ["O", 0.2286, 0.1813, 0.6754], ["Si", 0.7421, 0.4588, 0.732], ["O", 0.0108, 0.1665, 0.3543], ["Si", 0.7437, 0.7829, 0.5892], ["O", 0.4671, 0.8995, 0.6781], ["Si", 0.1489, 0.5328, 0.6947], ["Tb", 0.3318, 0.4335, 0.6607], ["Tb", 0.5359, 0.8678, 0.3351], ["O", 0.7616, 0.3418, 0.2972], ["Tb", 0.0504, 0.7236, 0.7319], ["O", 0.3627, 0.0204, 0.7318], ["Si", 0.217, 0.4793, 0.8516], ["O", 0.1442, 0.7736, 0.2668], ["O", 0.6772, 0.2263, 0.5791], ["O", 0.6089, 0.7686, 0.7847], ["Tb", 0.1924, 0.0475, 0.3697], ["O", 0.4364, 0.5949, 0.7175], ["Tb", 0.4084, 0.2266, 0.2756], ["Tb", 0.8725, 0.2595, 0.3277], ["O", 0.7751, 0.242, 0.4183], ["O", 0.9324, 0.1585, 0.5679], ["O", 0.9588, 0.6237, 0.5811], ["O", 0.4867, 0.2319, 0.5229], ["Si", 0.0761, 0.081, 0.7007], ["O", 0.0578, 0.9325, 0.7013], ["O", 0.2127, 0.6498, 0.7362], ["Si", 0.3827, 0.9261, 0.4183], ["O", 0.2055, 0.8297, 0.66], ["O", 0.8033, 0.6059, 0.3753], ["O", 0.2118, 0.1478, 0.5601], ["Tb", 0.5757, 0.0152, 0.6103], ["O", 0.3396, 0.332, 0.488], ["O", 0.9353, 0.5055, 0.4328], ["O", 0.195, 0.4028, 0.905], ["Si", 0.6817, 0.0861, 0.442], ["O", 0.5434, 0.5575, 0.4473], ["O", 0.3426, 0.0153, 0.2257], ["Tb", 0.5589, 0.4667, 0.5185], ["O", 0.004, 0.4148, 0.5864], ["O", 0.8024, 0.5583, 0.2431], ["O", 0.69, 0.3185, 0.7], ["O", 0.0153, 0.9141, 0.3271], ["O", 0.5837, 0.4281, 0.303], ["O", 0.8765, 0.5447, 0.7627], ["O", 0.9319, 0.321, 0.4949], ["O", 0.4089, 0.8423, 0.5675], ["O", 0.7604, 0.0089, 0.4496], ["Si", 0.214, 0.7451, 0.8425], ["Si", 0.166, 0.3099, 0.7605], ["Tb", 0.1991, 0.3392, 0.3303], ["O", 0.5125, 0.4196, 0.6664], ["O", 0.9219, 0.7504, 0.5005], ["O", 0.109, 0.9976, 0.4573], ["Tb", 0.8261, 0.4047, 0.6269], ["Tb", 0.2063, 0.6251, 0.3233], ["Si", 0.865, 0.0812, 0.6198], ["Tb", 0.3177, 0.5165, 0.4592], ["Si", 0.6526, 0.5341, 0.6419], ["O", 0.2427, 0.4985, 0.3893], ["O", 0.3209, 0.2485, 0.3481], ["O", 0.1526, 0.3464, 0.5291], ["Si", 0.3658, 0.7754, 0.5126], ["Si", 0.693, 0.4122, 0.2651], ["O", 0.3856, 0.831, 0.2775], ["O", 0.774, 0.5638, 0.6818], ["O", 0.2622, 0.2909, 0.2543], ["O", 0.9785, 0.074, 0.6536], ["O", 0.228, 0.6308, 0.5182], ["O", 0.044, 0.7656, 0.419], ["O", 0.4623, 0.7404, 0.4806], ["O", 0.548, 0.0003, 0.4069], ["O", 0.4023, 0.0672, 0.6366], ["O", 0.7313, 0.3727, 0.4936], ["O", 0.3202, 0.3373, 0.756], ["O", 0.6295, 0.7812, 0.3795], ["Tb", 0.2881, 0.0535, 0.4994], ["Tb", 0.1683, 0.9987, 0.6221], ["Si", 0.6266, 0.2336, 0.5244], ["O", 0.7329, 0.0372, 0.321], ["O", 0.1387, 0.7839, 0.8023], ["O", 0.345, 0.8843, 0.4784], ["O", 0.1421, 0.868, 0.556], ["Si", 0.8482, 0.3657, 0.4596], ["Tb", 0.9384, 0.714, 0.2931], ["O", 0.2195, 0.8209, 0.8943], ["Tb", 0.6681, 0.7872, 0.4595], ["Si", 0.942, 0.6176, 0.3937], ["O", 0.9074, 0.8268, 0.5909], ["O", 0.7433, 0.7446, 0.2983], ["Tb", 0.4519, 0.2385, 0.7149], ["Si", 0.2656, 0.3014, 0.5417], ["O", 0.3785, 0.4176, 0.5779], ["Tb", 0.4369, 0.7696, 0.7434], ["O", 0.6585, 0.6789, 0.6341], ["O", 0.6035, 0.4222, 0.763], ["O", 0.4178, 0.6072, 0.3117], ["O", 0.3771, 0.7992, 0.8239], ["Si", 0.9853, 0.8458, 0.4509], ["Tb", 0.1642, 0.6551, 0.5938], ["Si", 0.002, 0.3116, 0.5461], ["O", 0.2472, 0.5676, 0.6458], ["O", 0.0174, 0.6117, 0.3448], ["O", 0.6738, 0.7086, 0.5382], ["Tb", 0.6002, 0.5794, 0.3568], ["O", 0.1599, 0.5844, 0.8534], ["O", 0.5841, 0.3036, 0.2259], ["O", 0.6806, 0.4776, 0.5911], ["O", 0.7443, 0.9258, 0.6008], ["O", 0.1297, 0.3595, 0.8107], ["O", 0.6204, 0.1062, 0.4948], ["O", 0.865, 0.8516, 0.4245], ["O", 0.317, 0.0138, 0.3142], ["Si", 0.978, 0.7583, 0.5558], ["Tb", 0.503, 0.5388, 0.7821], ["Si", 0.3546, 0.9484, 0.6799], ["O", 0.3745, 0.5555, 0.8374], ["O", 0.1409, 0.3888, 0.7126], ["O", 0.3292, 0.8034, 0.3804], ["H", 0.4353, 0.6066, 0.2766], ["H", 0.2375, 0.3077, 0.222], ["H", 0.7109, 0.7155, 0.2648], ["H", 0.3753, 0.9977, 0.1953], ["H", 0.4067, 0.7418, 0.8403], ["H", 0.6626, 0.8295, 0.8107], ["H", 0.2554, 0.8001, 0.9233], ["H", 0.104, 0.3365, 0.9137]]}, "structure_after_r2scan": {"lattice_angstrom": [[11.424, 0.0, 0.0], [-5.712, 9.894, 0.0], [0.0, 0.0, 26.862]], "sites_fractional": [["W", 0.1516, 0.6605, 0.0683], ["Se", 0.8209, 0.3294, 0.0061], ["Se", 0.8193, 0.3285, 0.1308], ["W", 0.3202, 0.9963, 0.0671], ["Se", 0.9861, 0.6613, 0.0058], ["Se", 0.9865, 0.6621, 0.1308], ["W", 0.1534, 0.1616, 0.0677], ["Se", 0.8207, 0.829, 0.0058], ["Se", 0.8203, 0.828, 0.1301], ["W", 0.3202, 0.4959, 0.0679], ["Se", 0.987, 0.1628, 0.0059], ["Se", 0.9874, 0.1619, 0.1304], ["W", 0.4891, 0.8285, 0.0679], ["Se", 0.1523, 0.4948, 0.0063], ["Se", 0.1535, 0.4952, 0.1307], ["W", 0.4885, 0.3294, 0.0674], ["Se", 0.1529, 0.9953, 0.0052], ["Se", 0.1534, 0.9954, 0.1297], ["W", 0.6537, 0.6615, 0.0676], ["Se", 0.3204, 0.3289, 0.0058], ["Se", 0.3215, 0.3288, 0.1295], ["W", 0.8206, 0.9956, 0.0681], ["Se", 0.4869, 0.6614, 0.0055], ["Se", 0.4877, 0.6617, 0.1302], ["W", 0.6539, 0.1619, 0.0678], ["Se", 0.3207, 0.8275, 0.0067], ["Se", 0.3208, 0.828, 0.1291], ["W", 0.8201, 0.4957, 0.0684], ["Se", 0.4878, 0.1624, 0.005], ["Se", 0.4876, 0.1629, 0.1289], ["W", 0.9872, 0.8284, 0.0678], ["Se", 0.6549, 0.4958, 0.0054], ["Se", 0.653, 0.4954, 0.1301], ["W", 0.9867, 0.3287, 0.0686], ["Se", 0.6546, 0.9955, 0.0057], ["Se", 0.654, 0.9957, 0.1303], ["O", 0.0796, 0.4165, 0.3005], ["O", 0.0623, 0.1523, 0.7519], ["O", 0.0126, 0.5284, 0.6746], ["O", 0.3457, 0.0478, 0.4208], ["Tb", 0.8661, 0.9579, 0.3531], ["Si", 0.2974, 0.9051, 0.2752], ["O", 0.784, 0.1396, 0.6472], ["O", 0.2297, 0.1794, 0.6769], ["Si", 0.7386, 0.4411, 0.7337], ["O", 0.0524, 0.1573, 0.3615], ["Si", 0.7481, 0.7823, 0.5906], ["O", 0.458, 0.8907, 0.6843], ["Si", 0.1473, 0.5318, 0.6951], ["Tb", 0.3312, 0.4323, 0.6608], ["Tb", 0.5494, 0.8839, 0.3355], ["O", 0.7646, 0.356, 0.2908], ["Tb", 0.0362, 0.7112, 0.731], ["O", 0.3465, 0.0106, 0.7348], ["Si", 0.2353, 0.5032, 0.845], ["O", 0.1497, 0.7707, 0.2769], ["O", 0.6679, 0.2129, 0.5814], ["O", 0.6298, 0.7744, 0.7777], ["Tb", 0.1951, 0.064, 0.3696], ["O", 0.4399, 0.6, 0.7134], ["Tb", 0.4165, 0.2312, 0.2744], ["Tb", 0.8763, 0.2878, 0.3275], ["O", 0.7801, 0.2524, 0.4188], ["O", 0.9334, 0.1552, 0.568], ["O", 0.9551, 0.6206, 0.5804], ["O", 0.4887, 0.2263, 0.5221], ["Si", 0.0768, 0.0813, 0.7021], ["O", 0.0529, 0.9304, 0.702], ["O", 0.2067, 0.6475, 0.7371], ["Si", 0.3864, 0.9329, 0.4181], ["O", 0.1986, 0.8224, 0.6606], ["O", 0.801, 0.5961, 0.3789], ["O", 0.2148, 0.1473, 0.5621], ["Tb", 0.5719, 0.0076, 0.6171], ["O", 0.343, 0.3298, 0.4891], ["O", 0.9406, 0.5134, 0.4416], ["O", 0.2679, 0.4543, 0.8975], ["Si", 0.6889, 0.0921, 0.4395], ["O", 0.5449, 0.559, 0.4488], ["O", 0.332, 0.0076, 0.2264], ["Tb", 0.5642, 0.4637, 0.5191], ["O", 0.0022, 0.412, 0.5854], ["O", 0.8085, 0.5751, 0.2391], ["O", 0.6836, 0.3058, 0.6986], ["O", 0.0202, 0.912, 0.3273], ["O", 0.5906, 0.4423, 0.2977], ["O", 0.875, 0.5207, 0.7636], ["O", 0.9384, 0.3147, 0.4942], ["O", 0.4126, 0.8472, 0.5683], ["O", 0.7677, 0.0134, 0.4425], ["Si", 0.1949, 0.7476, 0.8446], ["Si", 0.1689, 0.3131, 0.7618], ["Tb", 0.213, 0.3466, 0.3311], ["O", 0.5153, 0.4237, 0.6709], ["O", 0.9231, 0.7487, 0.4991], ["O", 0.1077, 0.9952, 0.4577], ["Tb", 0.8226, 0.3951, 0.6273], ["Tb", 0.2137, 0.6295, 0.3246], ["Si", 0.8673, 0.0808, 0.6206], ["Tb", 0.3222, 0.5193, 0.4614], ["Si", 0.6559, 0.5318, 0.6449], ["O", 0.2473, 0.5041, 0.391], ["O", 0.349, 0.2693, 0.3488], ["O", 0.1592, 0.348, 0.5328], ["Si", 0.3713, 0.7802, 0.5133], ["Si", 0.6958, 0.4272, 0.2582], ["O", 0.3945, 0.8388, 0.2787], ["O", 0.7743, 0.5567, 0.6858], ["O", 0.2599, 0.2825, 0.2552], ["O", 0.983, 0.0773, 0.6541], ["O", 0.2331, 0.6352, 0.5184], ["O", 0.0467, 0.7636, 0.4168], ["O", 0.4688, 0.7452, 0.4821], ["O", 0.5521, 0.0126, 0.4055], ["O", 0.3982, 0.0606, 0.641], ["O", 0.7373, 0.3694, 0.4992], ["O", 0.323, 0.3418, 0.7553], ["O", 0.6255, 0.7803, 0.3799], ["Tb", 0.2868, 0.0495, 0.5002], ["Tb", 0.1638, 0.9931, 0.6234], ["Si", 0.6264, 0.2244, 0.5258], ["O", 0.7512, 0.0598, 0.3251], ["O", 0.1131, 0.7732, 0.8031], ["O", 0.3522, 0.8891, 0.4784], ["O", 0.1433, 0.8637, 0.5559], ["Si", 0.8533, 0.367, 0.4635], ["Tb", 0.9381, 0.708, 0.2979], ["O", 0.1831, 0.8104, 0.8971], ["Tb", 0.6728, 0.7889, 0.4595], ["Si", 0.941, 0.6097, 0.3968], ["O", 0.9128, 0.8291, 0.5902], ["O", 0.7441, 0.746, 0.3016], ["Tb", 0.4452, 0.2286, 0.7158], ["Si", 0.2714, 0.3008, 0.5432], ["O", 0.3873, 0.4165, 0.5788], ["Tb", 0.4308, 0.7614, 0.7526], ["O", 0.6702, 0.6798, 0.6366], ["O", 0.6016, 0.406, 0.765], ["O", 0.4108, 0.5944, 0.3111], ["O", 0.3615, 0.8299, 0.8263], ["Si", 0.9876, 0.8435, 0.449], ["Tb", 0.1616, 0.6533, 0.5938], ["Si", 0.0055, 0.3086, 0.5466], ["O", 0.2441, 0.5653, 0.646], ["O", 0.0065, 0.5824, 0.3488], ["O", 0.6763, 0.7068, 0.54], ["Tb", 0.5938, 0.5743, 0.3574], ["O", 0.162, 0.5918, 0.8532], ["O", 0.5864, 0.3152, 0.2207], ["O", 0.6793, 0.4706, 0.5945], ["O", 0.7471, 0.924, 0.603], ["O", 0.1367, 0.3656, 0.8124], ["O", 0.6314, 0.1058, 0.4941], ["O", 0.8662, 0.8469, 0.4225], ["O", 0.3259, 0.0219, 0.3158], ["Si", 0.9787, 0.7563, 0.5546], ["Tb", 0.5171, 0.5439, 0.7744], ["Si", 0.345, 0.9384, 0.6838], ["O", 0.3768, 0.5885, 0.8161], ["O", 0.1409, 0.3893, 0.7137], ["O", 0.3358, 0.809, 0.3809], ["H", 0.4329, 0.5956, 0.2763], ["H", 0.2275, 0.2912, 0.2232], ["H", 0.7207, 0.714, 0.2677], ["H", 0.3537, 0.9817, 0.1952], ["H", 0.4205, 0.8331, 0.8528], ["H", 0.6981, 0.837, 0.8], ["H", 0.2094, 0.7843, 0.9274], ["H", 0.1929, 0.3944, 0.9181]]}, "definitions": "The barrier for holes is the channel's valence edge less the insulator's, and that for electrons is the insulator's conduction edge less the channel's. By our own rule, the glass's valence edge passes over one filled level for every 20 anions, which in oxides usually puts it 0.2 to 0.7 eV under the highest, and with nitrogen can put it further. Its conduction edge passes over up to as many empty levels that are spread over fewer than ten atoms.", "run_times": ["r²SCAN and HSE06 on the channel in our DFT code, 2 runs (3 to 12 atoms): 24 to 45 s each on 16 vCPUs (AMD EPYC, Intel Xeon).", "melt, quench and vibrations of the glass with PET-MAD, 6 runs (110 atoms): 1,655 to 3,302 s each on 4 vCPUs (AMD EPYC).", "r²SCAN relaxation of the glass in our DFT code, 6 runs (110 atoms): 213 to 869 s each on 16 vCPUs (AMD EPYC, Intel Xeon).", "levels of the glass in our DFT code, once with HSE06 and twice with dielectric-dependent PBE0, 6 runs (110 atoms): 219 to 631 s each on 16 vCPUs (AMD EPYC, Intel Xeon).", "melt and quench of the film with PET-MAD, 16 runs (133 atoms): 853 to 1,870 s each on 4 vCPUs (AMD EPYC, Intel Xeon).", "relaxation of the sheet on the film with PET-MAD and D3, 16 runs (169 atoms): 360 to 782 s each on 4 vCPUs (AMD EPYC).", "r²SCAN+rVV10 relaxation of the stack in our DFT code, 16 runs (169 atoms): 88 to 264 s each on 16 vCPUs (AMD EPYC, Intel Xeon)."]}